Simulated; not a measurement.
{"formula": "BaMnP2O7", "space_group": "P-1", "property": "dielectric response", "method": {"name": "r²SCAN+U (U = 1.7 eV on Mn) finite displacements for the vibrations and the Born charges, by forces and Berry phases, and HSE06 perturbation theory for the electronic permittivity, at 0 K, in its magnetic order", "program": "dft", "known_error": "In our tests of this method on magnetic insulators in which HSE06 gave a value, most of them with a U, the electronic permittivity was typically 5% from the measured one (12 crystals, whose mean errors reached 10%), and the static one typically 7% (15, many measured at room temperature, whose mean errors reached 21%)."}, "notes": ["Perturbation theory here doesn't take r²SCAN with spin, so the electronic permittivity is HSE06's, on the same structure.", "The indices and the reflectance, at normal incidence, hold well below the gap and above the vibrations, and the polarisability is by Clausius and Mossotti's relation. A single permittivity is a mean over directions, and the single index and the reflectance follow from the mean electronic permittivity. The principal indices are listed lowest first, and the birefringence is their spread.", "Tensors have x along a and y in the plane of a and b, and a Born tensor is that of the atom at its site's listed position, with a row for each direction of the field. An element's sites are numbered in the structure's order.", "The listed frequencies are harmonic, at Γ and transverse, with each degenerate set given once. Stability away from Γ wasn't calculated.", "The remaining notes are on the crystal's structure and ground state.", "In our tests on oxides of divalent Mn or Ni, the gap in r²SCAN with a U was mostly too narrow, by up to 1.8 eV.", "r²SCAN+U can choose the wrong magnetic order, or give one to a crystal that really has none."], "structure": {"cell": {"a": 5.475, "b": 7.21, "c": 7.609, "alpha": 102.42, "beta": 90.58, "gamma": 93.63}, "sites": [["Ba", "2i", 0.2224, 0.2712, 0.4342], ["Mn", "2i", 0.2057, 0.1224, 0.8971], ["P", "2i", 0.2856, 0.6766, 0.9025], ["P", "2i", 0.2871, 0.7681, 0.2929], ["O", "2i", 0.0656, 0.8899, 0.3059], ["O", "2i", 0.0944, 0.8268, 0.9013], ["O", "2i", 0.2274, 0.4945, 0.7692], ["O", "2i", 0.2667, 0.6245, 0.0988], ["O", "2i", 0.2797, 0.6483, 0.4333], ["O", "2i", 0.4577, 0.2304, 0.1074], ["O", "2i", 0.4742, 0.1089, 0.698]], "relaxed_in": "r²SCAN+U (U = 1.7 eV on Mn)", "starting_structure": "a calculated one from the Materials Project"}, "values": {"static_permittivity": 8.92, "electronic_permittivity": 2.79, "ionic_permittivity": 6.13, "refractive_index": 1.67, "principal_refractive_indices": [1.655, 1.675, 1.681], "birefringence": 0.025, "reflectance_below_the_gap": 0.063, "electronic_polarisability_Å3_per_formula_unit": 13.1, "static_permittivity_tensor": [[9.26, -1.16, 0.03], [-1.16, 9.63, -0.97], [0.03, -0.97, 7.87]], "electronic_permittivity_tensor": [[2.82, 0.01, 0.01], [0.01, 2.74, 0], [0.01, 0, 2.81]], "born_charges_e": [{"site": "Ba", "mean": 2.78, "tensor": [[2.56, 0.03, -0.03], [0.05, 2.76, 0.17], [-0.02, 0.02, 3.03]]}, {"site": "Mn", "mean": 2.37, "tensor": [[2.75, 0.11, 0.05], [0.18, 2.18, -0.17], [0.01, -0.06, 2.18]]}, {"site": "P1", "mean": 3.48, "tensor": [[3.57, -0.09, 0], [-0.16, 3.42, 0.35], [0.04, 0.06, 3.47]]}, {"site": "P2", "mean": 3.42, "tensor": [[3.64, -0.03, -0.03], [-0.12, 3.09, -0.38], [-0.01, 0.02, 3.54]]}, {"site": "O1", "mean": -1.77, "tensor": [[-2.22, 0.42, -0.13], [0.39, -1.67, 0.05], [-0.05, -0.06, -1.43]]}, {"site": "O2", "mean": -1.8, "tensor": [[-2.01, 0.57, 0.12], [0.5, -2.05, -0.05], [0.02, 0.04, -1.33]]}, {"site": "O3", "mean": -1.64, "tensor": [[-1.2, -0.06, -0.1], [-0.07, -1.87, -0.65], [-0.13, -0.66, -1.85]]}, {"site": "O4", "mean": -1.74, "tensor": [[-1.03, 0.01, 0.07], [0.03, -1.19, 0.07], [0.04, -0.03, -2.99]]}, {"site": "O5", "mean": -1.71, "tensor": [[-1.55, -0.01, -0.02], [-0.01, -1.94, 0.53], [-0.01, 0.66, -1.65]]}, {"site": "O6", "mean": -1.71, "tensor": [[-2.32, -0.52, -0.08], [-0.43, -1.29, -0.07], [0.04, -0.02, -1.53]]}, {"site": "O7", "mean": -1.69, "tensor": [[-2.19, -0.42, 0.16], [-0.34, -1.44, 0.14], [0.07, 0.04, -1.45]]}], "infrared_active_frequencies_cm-1": [69, 95, 120, 137, 147, 162, 170, 185, 191, 234, 262, 287, 336, 349, 355, 453, 488, 500, 528, 552, 559, 604, 741, 908, 963, 997, 1039, 1058, 1131, 1201], "permittivity_that_each_adds": [0.98, 0.75, 0.64, 0.77, 0.07, 0.6, 0.08, 0.49, 0.21, 0.13, 0.05, 0.37, 0.0, 0.01, 0.0, 0.01, 0.04, 0.05, 0.02, 0.16, 0.12, 0.01, 0.03, 0.11, 0.09, 0.04, 0.02, 0.12, 0.06, 0.07], "other_optical_frequencies_cm-1": [56, 81, 97, 102, 122, 128, 143, 152, 157, 169, 191, 200, 221, 264, 291, 331, 346, 366, 456, 485, 496, 519, 560, 573, 608, 752, 908, 973, 1016, 1040, 1068, 1132, 1204], "highest_polar_longitudinal_frequency_cm-1": 1257}, "ground_state": {"method": "r²SCAN+U", "program": "dft", "energy_above_hull_meV_per_atom": 0, "magnetic_order": "antiferromagnetic"}, "notes_on_the_results": {"notes": ["Of the 6.13 that the ions add to the mean permittivity, 0.98 comes from the vibration at 69 cm⁻¹ (kinetic energy 45% Ba, 29% O and 16% Mn), 0.77 from that at 137 cm⁻¹ (47% Ba and 38% O) and 0.75 from that at 95 cm⁻¹ (53% Ba, 26% O, 11% Mn and 10% P). The polar vibrations' mean frequency, weighted by what each adds and taken over inverse squares, is 119 cm⁻¹.", "The lowest optical vibration's kinetic energy is 53% Ba, 21% O and 18% Mn, and the highest one's 56% O and 44% P.", "The structure's symmetry forbids piezoelectricity.", "For comparison, the crystal was relaxed again and calculated wholly in PBEsol, with a U of 3.9 eV on Mn. Its volume there is 0.8% smaller. That gives a mean electronic permittivity of 3.07 and a static one of 9.78, with the lowest vibration at 54 cm⁻¹. That relaxation, and any run in PBEsol with phonons or Berry phases, count in this record's times, but not in its values."]}, "run_times": {"this_property": ["r²SCAN+U finite-difference Γ-point phonons with their ground state (44 atoms, 3×3×3 k-mesh, spin-polarised): 2.9 h on 16 vCPUs (AMD EPYC).", "r²SCAN+U single point with Berry-phase polarisation, 67 runs (44 atoms, 3×3×3 k-mesh, spin-polarised): 2.6 to 5.6 min each on 16 vCPUs (AMD EPYC), summing to 4.9 h.", "HSE06 single point (44 atoms, 8 k-points, spin-polarised): 66 s on 16 vCPUs (AMD EPYC).", "HSE06 DFPT permittivity and Born charges with their ground state (44 atoms, 8 k-points, spin-polarised): 27 min on 32 vCPUs (AMD EPYC).", "PBEsol+U single point, 2 runs (44 atoms, spin-polarised): 15 s (3×3×3 k-mesh) and 39 s (64 k-points) on 16 vCPUs (AMD EPYC).", "PBEsol+U relaxation (44 atoms, 3×3×3 k-mesh, spin-polarised, 7 steps): 49 s on 16 vCPUs (AMD EPYC).", "PBEsol+U single point with band energies, 2 runs (44 atoms, 64 k-points, spin-polarised): 65 s (bands at 22 k-points) and 1.8 min (bands at 106 k-points) on 16 vCPUs (AMD EPYC).", "PBEsol+U DFPT Γ-point phonons, permittivity and Born charges with their ground state (44 atoms, 3×3×3 k-mesh, spin-polarised): 2.5 h on 16 vCPUs (AMD EPYC).", "Together these used 180 vCPU-hours."]}}